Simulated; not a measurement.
{"formula": "HfS2", "space_group": "P-3m1", "property": "a dopant's or impurity's charge states, levels and formation energy", "of": {"defect": "H on S's site"}, "series": ["Guests on S's site in HfS2 (P-3m1)", "H on S's site in different crystals"], "results": {"r²SCAN+rVV10": {"method": {"name": "r²SCAN+rVV10 supercell at one k-point, searched from several starting structures in PBEsol, corrected for its size, and set against HSE06's band edges, with the energies of the states that are stable or nearly so from a larger supercell of 108 atoms at four k-points", "program": "VASP 6.6.1 for the supercells and the alignment of the band edges, and our DFT code for the host's permittivities, gap in HSE06 and competing phases, with our own scripts for the search, the relaxations and the size correction", "known_error": "As it's run here, 16 levels of single donors were 0.12 eV from measured ones on average, or 39% of their mean depth. It gave no value for 4 more, which may be the harder ones. The tests of the method as it's run here weren't blind: the calculation, and our rules for which values count, were refined after results on those cases had been seen, though nothing was fitted to them. With earlier builds and no larger supercell, a blind test missed our pass mark on 20 donors, whose depths were 0.15 eV from measured ones on average (75% of the mean depth). Formation energies were checked only for 8 interstitial 3d metals in Si, and were 0.43 eV (16%) from measured ones on average, and mostly too low.", "formation_energies": "They are VASP's, all raised by 0.01 eV, which is our DFT code's difference from it on single points at a charge of +1, each with its own elements. That is because VASP's PAW files here are lighter."}, "values": {"host_band_gap_in_HSE06_eV": 1.85, "stable_charges": [1, 0], "further_charges_may_be_stable": true, "transition_levels": [{"charges": "+1/0", "rests_on": "a hydrogen-like model with r²SCAN's band mass", "above_valence_band_eV": 1.83, "below_conduction_band_eV": 0.02, "kind": "shallow donor"}], "formation_energy_with_fermi_level_at_valence_band_top_eV": {"+1": 0.19, "0": 2.02}, "formation_energy_with_fermi_level_in_mid_gap_eV": 1.11, "growth_for_these_energies": {"favours_the_defect": "most", "chemical_potentials_from_elements_at_0_K_eV": {"H": -0.71, "S": -1.82}, "in_equilibrium_with": ["H₂ gas at 1000 K and 1 bar", "solid Hf₃S₅ (structure from our own calculations)"]}}, "bader_charges": {"method": "Bader's partition of r²SCAN+rVV10's density in our DFT code, on VASP's structures and spins, in units of e. They are usually much smaller than formal charges.", "by_the_cell's_charge": {"+1": {"guest": -0.65, "atom_that_it_replaces": -1.12, "nearest_neighbours": [{"element": "Hf", "count": 3, "mean_charge": 2.24, "in_the_perfect_crystal": 2.25}]}}}, "second_code": {"method": "Our DFT code repeated the stable states in r²SCAN+rVV10 as single points on VASP's structures and spins, with its own PAW files and its own energies of the elements. It then searched each for a lower electronic state, with the spin free and the atoms held. The structures, the band edges, any change in a larger supercell and any hydrogen-like estimate are taken from the first calculation, so those aren't checked.", "formation_energy_from_the_elements_in_mid_gap": {"VASP_eV": 2.22, "dft_eV": 2.23, "difference_as_percent": 0.4}, "search_by_charge": {"+1": "It found no state more than 0.05 eV lower."}}}, "HSE06": {"method": {"name": "HSE06 supercell at one k-point, with the atoms relaxed from where r²SCAN+rVV10 left them after a search in PBEsol, and corrected for its size, with r²SCAN+rVV10's changes of energy in a larger supercell of 108 atoms at four k-points", "program": "Our DFT code, after the semilocal runs in VASP 6.6.1, with our own scripts for the search, the relaxations and the size correction", "known_error": "As it's run here, 19 levels of single donors were 0.10 eV from measured ones on average, or 32% of their mean depth. It gave no value for 1 more, which may be the harder ones. The tests of the method as it's run here weren't blind: the calculation, and our rules for which values count, were refined after results on those cases had been seen, though nothing was fitted to them. With an earlier build of VASP, no larger supercell and the atoms held, a blind test missed our pass mark on 20 donors, whose depths were 0.13 eV from measured ones on average (59% of the mean depth)."}, "values": {"host_band_gap_eV": 1.86, "stable_charges": [1, 0], "further_charges_may_be_stable": true, "transition_levels": [{"charges": "+1/0", "above_valence_band_eV": 1.73, "below_conduction_band_eV": 0.13, "doubt": "One of its states may have a widely spread carrier, so it is less sure"}]}}, "DD-RSH-CAM": {"method": {"name": "DD-RSH-CAM supercell at one k-point, with the atoms relaxed from where r²SCAN+rVV10 left them after a search in PBEsol, and corrected for its size, with r²SCAN+rVV10's changes of energy in a larger supercell of 108 atoms at four k-points", "program": "Our DFT code, after the semilocal runs in VASP 6.6.1, with our own scripts for the search, the relaxations and the size correction", "known_error": "As it's run here, 20 levels of single donors were 0.15 eV from measured ones on average, or 50% of their mean depth, and mostly too deep. The tests of the method as it's run here weren't blind: the calculation, and our rules for which values count, were refined after results on those cases had been seen, though nothing was fitted to them. With an earlier build of VASP, no larger supercell and the atoms held, a blind test missed our pass mark on 17 donors, whose depths were 0.19 eV from measured ones on average (79% of the mean depth)."}, "values": {"stable_charges": null, "transition_levels": null}}}, "agreement": "The functionals r²SCAN+rVV10 and HSE06 agree that this defect can turn positive (a donor level), and that it is stable at a charge of +1 and 0. A level counts here however deep it is, and needn't dope the crystal. Further charges may be stable in each. The defect has no settled list of charges in DD-RSH-CAM. The one level that can be compared is (+1/0): r²SCAN+rVV10 and HSE06 put it 99% and 93% of the way up their gaps, and differ by 6% of the gap. In r²SCAN+rVV10 it is taken as shallow, with a hydrogen-like model's depth. Levels that aren't settled in DD-RSH-CAM are left out of this comparison, and may differ more. These results aren't independent: the hybrids start from r²SCAN+rVV10's structures and spins, or from each other's, and try no other charge, and r²SCAN+rVV10 takes HSE06's band edges.", "formation_energy_from_the_elements_in_mid_gap": {"about": "The guest comes from its element at 0 K, and any atom that it replaces returns to its own, so no compound limits their chemical potentials. The Fermi level is in the middle of HSE06's gap, and each method has its own lowest charge there. The elements have r²SCAN's structures and magnetic orders in each method, but for weak moments and moves worth under 0.05 eV, and any change that r²SCAN found in a larger supercell is added in each. Unless it's noted otherwise, the r²SCAN and rev-vdW-DF2 values are VASP's, shifted by our DFT code's difference from it on single points in r²SCAN. The HSE06 value comes from the same code and supercells as its levels, with no dispersion forces. The rev-vdW-DF2 value comes from single points in VASP on r²SCAN's structures and spins, at each charge within 0.5 eV of the lowest in r²SCAN. HSE06's and rev-vdW-DF2's formation energies haven't been checked against measurements.", "r²SCAN+rVV10": {"program": "VASP, shifted towards our DFT code", "charge": 1, "energy_eV": 2.23}, "HSE06": {"program": "our DFT code", "charge": 1, "energy_eV": 1.98, "by_charge_with_fermi_level_at_valence_band_top_eV": {"+1": 1.04, "0": 2.78}}, "rev-vdW-DF2": {"program": "VASP, shifted towards our DFT code", "charge": 1, "energy_eV": 2.09}, "agreement": {"on_the_sign": "they agree", "spread_eV": 0.25, "spread_as_percent_of_the_mean_size": 12}}, "explaining_quantities": {"about": "These are for the first supercell, and the charges that came out stable, except those whose energy is only an estimate. Each functional relaxes from the last one's structure, and stops once it's predicted to gain under 8 meV more (16 in r²SCAN, after its first step), so distances may be a few hundredths of an Å off its own minimum, or still the last one's. One k-point can split bonds that should be equal, by as much as 6% for a soft centre in a narrow gap, and so a splitting of that size doesn't show a real distortion. A guest's move off its site may be false too. Orbitals are Kohn–Sham ones at the supercell's one k-point, which misses the band edges, and count from that functional's own valence-band top with no correction for the cell's charge, so they aren't transition levels. The nearest atoms needn't all be bonded.", "host_band_edges_on_r²SCAN+rVV10's_structure_with_the_mean_potentials_aligned": {"r²SCAN+rVV10": {"valence_band_top_eV": 0.0, "conduction_band_bottom_eV": 1.35}, "HSE06": {"valence_band_top_eV": -0.3, "conduction_band_bottom_eV": 1.55}}, "host_static_permittivity_in_r²SCAN_principal_values": [5.4, 35.5, 35.5], "r²SCAN+rVV10": {"moments_and_shares": "within VASP's atomic spheres", "nearest_atoms_of_the_replaced_atom_Å": {"Hf": [2.54, 2.54, 2.54]}, "by_charge": {"+1": {"nearest_atoms_Å": {"Hf": [2.26, 2.28, 2.29]}, "guest_off_its_site_Å": 0.77, "largest_move_of_a_host_atom_Å": 0.14, "the_cell's_moment_μB": 0, "highest_filled_orbital": {"eV": -0.27, "percent_on_the_guest": 0}, "lowest_empty_orbital": {"eV": 1.26, "percent_on_the_guest": 0}}}}, "HSE06": {"moments_and_shares": "Hirshfeld's and Voronoi's, in our DFT code", "nearest_atoms_of_the_replaced_atom_Å": {"Hf": [2.54, 2.54, 2.54]}, "by_charge": {"+1": {"nearest_atoms_Å": {"Hf": [2.26, 2.27, 2.29]}, "guest_off_its_site_Å": 0.8, "largest_move_of_a_host_atom_Å": 0.14, "the_cell's_moment_μB": 0, "highest_filled_orbital": {"eV": -0.29, "percent_on_the_guest": 1}, "lowest_empty_orbital": {"eV": 1.78, "percent_on_the_guest": 3}}, "0": {"nearest_atoms_Å": {"Hf": [2.26, 2.26, 2.27]}, "guest_off_its_site_Å": 0.8, "largest_move_of_a_host_atom_Å": 0.12, "the_cell's_moment_μB": 1, "moment_on_the_guest_μB": 0.01, "highest_filled_orbital": {"eV": 1.67, "percent_on_the_guest": 4}, "lowest_empty_orbital": {"eV": 2.1, "percent_on_the_guest": 1}}}}, "DD-RSH-CAM": {"moments_and_shares": "Hirshfeld's and Voronoi's, in our DFT code", "nearest_atoms_of_the_replaced_atom_Å": {"Hf": [2.54, 2.54, 2.54]}, "by_charge": {"+1": {"is_settled": false, "nearest_atoms_Å": {"Hf": [2.26, 2.27, 2.28]}, "guest_off_its_site_Å": 0.81, "largest_move_of_a_host_atom_Å": 0.14, "the_cell's_moment_μB": 0, "highest_filled_orbital": {"eV": -0.29, "percent_on_the_guest": 1}, "lowest_empty_orbital": {"eV": 1.99, "percent_on_the_guest": 3}}, "0": {"is_settled": false, "nearest_atoms_Å": {"Hf": [2.26, 2.26, 2.27]}, "guest_off_its_site_Å": 0.84, "largest_move_of_a_host_atom_Å": 0.13, "the_cell's_moment_μB": 1, "moment_on_the_guest_μB": 0.01, "highest_filled_orbital": {"eV": 1.65, "percent_on_the_guest": 4}, "lowest_empty_orbital": {"eV": 2.31, "percent_on_the_guest": 1}}}}}, "structure": {"host": {"relaxed_in": "r²SCAN+rVV10", "relaxed_by": "our DFT code", "cell": {"a": 3.63, "c": 5.88}, "sites": [["Hf", "1a", 0, 0, 0], ["S", "2d", "1/3", "2/3", 0.2446]], "starting_structure": "a calculated one from the Materials Project"}, "defect_in_r²SCAN+rVV10": {"supercell_vectors_Å": [[10.891, 0.0, 0.0], [5.446, 9.432, 0.0], [0.0, 0.0, 11.76]], "the_16_nearest_atoms_from_the_guest_by_charge_Å": {"+1": [["Hf", 0.01, -2.12, -0.79], ["Hf", -1.84, 1.09, -0.79], ["Hf", 1.86, 1.09, -0.79], ["S", 1.83, -1.04, -2.13], ["S", -1.83, -1.04, -2.14], ["S", 0.01, 2.12, -2.14], ["S", -1.76, -3.06, 0.78], ["S", -3.54, 0.02, 0.77], ["S", 1.76, -3.07, 0.77], ["S", 3.55, 0.02, 0.77], ["S", -1.79, 3.07, 0.77], ["S", 1.79, 3.08, 0.78], ["Hf", -3.62, -2.08, -0.66], ["Hf", 3.64, -2.08, -0.66], ["Hf", 0.01, 4.21, -0.65], ["S", -1.8, -1.03, 3.78]]}}}, "notes": {"on all the methods": ["Charges from +1 to −1 were calculated, in a supercell of 54 atoms whose images lie 10.9 Å apart. There, at one mean-value k-point, away from Γ, VASP relaxed 18 defect structures with PBEsol, and then, with r²SCAN+rVV10, the best at each charge that the defect held. A relaxation stops, often at its first step in the second functional, once it is predicted to gain under 4 meV more in the first or 8 meV in the second (16 after its first step), and that gain is counted. One that runs out of steps may have up to 50 meV left. The size correction (after Kumagai and Oba) uses a static permittivity of 5 to 36 by axis. Of the structures in PBEsol, 8 began from random distortions, at charges of +1 and 0. Where PBEsol left other forms near the best there, the lowest few were relaxed in r²SCAN+rVV10 too. That stage found no clearly lower state that is counted.", "Every value leaves out spin–orbit coupling, which in r²SCAN+rVV10 hardly changes the host's gap.", "The host was relaxed with its symmetry kept. On a coarser k-mesh that both codes took, VASP's gap with the supercell's PAW files differs from our DFT code's in HSE06 by −0.019 eV (−1.0%), and in DD-RSH-CAM by −0.070 eV (−3.4%). The conduction-band bottom is set by our DFT code's gap, so depths below it from VASP's cells would change by as much against VASP's own.", "DD-RSH-CAM's share of exact exchange comes from the electronic permittivity in r²SCAN, and wasn't made self-consistent. Fitted to the screening in the random-phase approximation on r²SCAN's bands, its inverse range is 1.31 Å⁻¹.", "The search can still miss a lower structure. In 91 settled defects of a random sample, twelve further random starting structures at each charge that they held lowered the least energy at some Fermi level by over 0.1 eV in 11, in r²SCAN's first supercell. The median of those falls was 0.4 eV (17% of the gap), and the largest 1.9 eV. Counting unstable charges too, 27 of 424 states fell by over 0.1 eV. This record's values include no such further random structures.", "To scale any error here, 0.1 eV is 5.4% of this crystal's gap in HSE06. The tests and other runs of ours that the methods' notes cite mostly used earlier builds of the programs."], "on r²SCAN+rVV10": ["Aligned by the mean electrostatic potential, HSE06's valence-band top lies 0.30 eV below r²SCAN+rVV10's, and its conduction-band bottom 0.20 eV above r²SCAN+rVV10's, whose gap is 1.35 eV with the supercell's settings. Unless it is said below, a deep level stays put while those edges move, so its depth changes by that edge's shift.", "With r²SCAN+rVV10, VASP also relaxed the states that are stable or nearly so in a larger supercell, of 108 atoms whose images lie 13.9 Å apart, and corrected them likewise. That changed their energies by −0.05 eV at +1 and −0.04 eV at 0. In that cell they and the perfect crystal were last relaxed with four k-points in place of one, which by itself changed their energies by up to 0.01 eV, except that a state with a trapped or a widely spread carrier kept one, and takes that change from a state without it. The results include those changes, while the structures are the first cell's. Any other charge takes the change of the nearest one that was repeated. Counting from the valence-band top, the first cell alone gave (+1/0) shallow, about 0.024 eV from the conduction-band bottom by a hydrogen-like model.", "The level (+1/0) is shallow: no deeper state of its electron was found by a search that began in PBEsol, and a hydrogen-like model with a calculated band mass of 0.63 free-electron masses binds it by roughly 0.024 eV.", "At a charge of +1, it has 3 Hf at 2.26 to 2.29 Å, where S had 3 Hf at 2.54 Å, and lies 0.8 Å off the site.", "At a charge of −1 the extra electrons spread widely from each of the search's usual starting structures that settled in PBEsol, whose conduction band lies too low. So four distorted starting structures were relaxed again at a k-point where that band lies 0.26 eV higher. None gave a settled structure with those electrons localised in the gap. A DX centre isn't ruled out.", "H₂ is taken as no richer than at 1000 K and 1 bar, and all else is at 0 K. ", "The chemical potentials rest on energies at 0 K in r²SCAN+rVV10, by our DFT code, of the elements, the host and any competing phases, each relaxed within its symmetry and searched for lower magnetic states in small cells. Those phases were picked from lists of known and predicted crystals by earlier calculations and learned potentials' estimates, so one may have been missed. Unmeasured cells that seem to be only the host with a little of the guest weren't counted.", "The potentials depend on a compound of which our lists have no measured structure. If it isn't really so stable, the defect would usually cost less.", "Only the nearest neighbours are listed, so longer bonds may be left out."], "on HSE06": ["Our DFT code then relaxed the perfect cell and two of the defect's structures in HSE06, on the same lattice but without dispersion forces. The perfect cell's atoms moved by up to 0.01 Å, which gained 0.01 eV, and the defect's structures were given the same moves beforehand. The valence-band top and the gap of 1.86 eV are HSE06's by our DFT code for the crystal's own cell, whose atoms were relaxed likewise, but on a k-mesh and with its symmetry kept. That widened the gap by 0.01 eV.", "A carrier is widely spread in the hybrid. Such an electron's level is less sure.", "At each structure's end our DFT code searched for a lower electronic state, with the net spin free. The atoms were held in that search, so it can miss a state that is lower only once they have moved. For the states that count it found none more than 0.03 eV lower.", "With r²SCAN+rVV10, VASP also relaxed the states that are stable or nearly so in a larger supercell, of 108 atoms whose images lie 13.9 Å apart, and corrected them likewise. That changed their energies by −0.05 eV at +1 and −0.04 eV at 0. In that cell they and the perfect crystal were last relaxed with four k-points in place of one, which by itself changed their energies by up to 0.01 eV, except that a state with a trapped or a widely spread carrier kept one, and takes that change from a state without it. HSE06 wasn't run in that cell, and its energies at those charges are given the same changes. Any other charge takes the change of the nearest one that was repeated.", "As the Fermi level rises through the gap, the defect's charge goes from +1 to 0. (+1/0) lies 1.73 eV above the valence-band top and 0.13 eV below the conduction-band bottom. No negative state was found to be stable in the gap.", "Counting from the valence-band top, the study from r²SCAN+rVV10's energies, in HSE06's gap of 1.85 eV on r²SCAN's structure, has (+1/0) shallow, about 0.024 eV from the conduction-band bottom by a hydrogen-like model.", "At a charge of +1, it has 3 Hf at 2.26 to 2.29 Å, where S had 3 Hf at 2.55 Å, and lies 0.8 Å off the site. At a charge of 0, with one unpaired electron and 66% of the atoms' spin on eight Hf, it has 3 Hf at 2.26 Å, where S had 3 Hf at 2.55 Å, and lies 0.8 Å off the site.", "The defect's own relaxation in HSE06 gained 0.02 eV at +1 and 0.02 eV at 0. At a charge of 0 a carrier has a wide orbital, which in so small a cell gains up to 0.11 eV too much by exchange with itself, so it may be bound that much less.", "At a charge of −1 the extra electrons spread widely from each of the search's usual starting structures that settled in PBEsol, whose conduction band lies too low. So four distorted starting structures were relaxed again at a k-point where that band lies 0.26 eV higher. None gave a settled structure with those electrons localised in the gap. A DX centre isn't ruled out.", "Only the nearest neighbours are listed, so longer bonds may be left out."], "on DD-RSH-CAM": ["Our DFT code then relaxed the perfect cell and two of the defect's structures in DD-RSH-CAM, on the same lattice but without dispersion forces. The perfect cell's atoms moved by up to 0.01 Å, which gained 0.02 eV, and the defect's structures were given the same moves beforehand. The valence-band top and the gap of 2.07 eV are DD-RSH-CAM's by our DFT code for the crystal's own cell, whose atoms were relaxed likewise, but on a k-mesh and with its symmetry kept. That hardly changed the gap. DD-RSH-CAM's share of exact exchange falls from 100% at short range to 13% at long range, which is the inverse of the crystal's electronic permittivity, and is half way between at 0.4 Å. Where a band edge is made of d levels whose shell isn't full, DD-RSH-CAM's gap can be far too wide: by 1 to 3 eV in the monoxides from MnO to NiO (Liu et al., 2020, J. Phys.: Condens. Matter 32, 015502). In our tests it is 0.7 eV too wide in TiO₂, whose shell is empty, and in LiCoO₂, whose cobalt has no moment, it is 6.5 eV where HSE06 gives 4.2.", "At each structure's end our DFT code searched for a lower electronic state, with the net spin free. The atoms were held in that search, so it can miss a state that is lower only once they have moved. For the states that count it found none more than 0.03 eV lower.", "With r²SCAN+rVV10, VASP also relaxed the states that are stable or nearly so in a larger supercell, of 108 atoms whose images lie 13.9 Å apart, and corrected them likewise. That changed their energies by −0.05 eV at +1 and −0.04 eV at 0. In that cell they and the perfect crystal were last relaxed with four k-points in place of one, which by itself changed their energies by up to 0.01 eV, except that a state with a trapped or a widely spread carrier kept one, and takes that change from a state without it. DD-RSH-CAM wasn't run in that cell, and its energies at those charges are given the same changes. Any other charge takes the change of the nearest one that was repeated.", "Its levels in DD-RSH-CAM aren't settled, since at a charge of 0 a carrier has a wide orbital, which in so small a cell gains up to 0.2 eV too much by exchange with itself.", "Counting from the valence-band top, the study from r²SCAN+rVV10's energies, in HSE06's gap of 1.9 eV, has (+1/0) shallow, about 0.024 eV from the conduction-band bottom by a hydrogen-like model.", "These further numbers aren't settled. By DD-RSH-CAM's own states, at +1 and 0, (+1/0) lies 0.24 eV below the conduction-band bottom. The energy of so spread an electron depends on the cell. At its one k-point, the perfect crystal's lowest empty level lies 0.25 eV above the conduction-band bottom, and the electron gains up to 0.23 eV by exchange with itself."]}, "run_times": ["HSE06 single point, with a search for lower states, in our DFT code (54 atoms): 649 s on 8 vCPUs (Intel Xeon).", "HSE06 relaxation, with a search for lower states, in our DFT code, 3 runs (54 atoms): 353 to 4,749 s each on 8 vCPUs (Intel Xeon).", "HSE06 band edges of the host in our DFT code, 2 runs (3 atoms): 17 to 20 s each on 16 vCPUs (Intel Xeon).", "HSE06 relaxation of the host's own cell in our DFT code (3 atoms): 13 s on 8 vCPUs (Intel Xeon).", "DD-RSH-CAM single point, with a search for lower states, in our DFT code (54 atoms): 1,462 s on 8 vCPUs (Intel Xeon).", "DD-RSH-CAM relaxation, with a search for lower states, in our DFT code, 3 runs (54 atoms): 447 to 2,481 s each on 8 vCPUs (AMD EPYC).", "DD-RSH-CAM band edges of the host in our DFT code, 2 runs (3 atoms): 28 to 35 s each on 16 vCPUs (Intel Xeon).", "DD-RSH-CAM relaxation of the host's own cell in our DFT code (3 atoms): 11 s on 8 vCPUs (AMD EPYC).", "HSE06 single point of a reference in our DFT code, 2 runs (2 to 32 atoms): 5 to 83 s each on 8 vCPUs (AMD EPYC).", "r²SCAN+rVV10 single point, with a search for lower states, in our DFT code, 2 runs (54 atoms): 66 to 104 s each on 8 vCPUs (AMD EPYC, Intel Xeon).", "r²SCAN+rVV10 single point of a reference in our DFT code, 2 runs (2 to 32 atoms): 4 to 7 s each on 8 vCPUs (AMD EPYC)."]}